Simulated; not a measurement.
{"formula": "Pd8ZnSb2", "space_group": "Immm", "property": "electric field gradients and quadrupole couplings", "method": {"name": "r²SCAN", "program": "our DFT code", "known_error": "In our tests on 74 crystals, 83 quadrupole couplings of various elements lay typically 10% from the measured ones, and within 25% four times in five, though small ones can be far off."}, "notes": ["The gradients are for atoms at rest. Vzz is the tensor's principal value of largest size. A coupling is the size of eQVzz/h, for the isotope's tabulated quadrupole moment Q (Stone, IAEA, INDC(NDS)-0833, 2021). A site's number counts its element's sites in the structure's order.", "Spin–orbit coupling is left out, which can move the gradients at and beside Sb. In our tests it moved some heavy elements' by next to nothing, and Bi's in Bi₂Se₃ by over half."], "caution": "Some of these results are doubtful; see the notes after them.", "structure": {"cell": {"a": 4.136, "b": 7.382, "c": 11.726}, "sites": [["Pd", "4g", 0, 0.2982, 0], ["Pd", "4i", 0, 0, 0.1398], ["Pd", "8l", 0, 0.232, 0.3403], ["Zn", "2b", 0, 0.5, 0.5], ["Sb", "4j", 0.5, 0, 0.3136]], "relaxed_in": "r²SCAN", "starting_structure": "a calculated one from the Alexandria database"}, "values": {"sites": {"Pd1": {"Vzz_1e21_V_per_m2": -1.54, "asymmetry": 0.75, "isotope": "105Pd", "quadrupole_coupling_size_MHz": 24.6, "highest_NQR_line_MHz": 6.78}, "Pd2": {"Vzz_1e21_V_per_m2": -3.91, "asymmetry": 0.1, "isotope": "105Pd", "quadrupole_coupling_size_MHz": 62.4, "highest_NQR_line_MHz": 18.7}, "Pd3": {"Vzz_1e21_V_per_m2": 5.13, "asymmetry": 0.19, "isotope": "105Pd", "quadrupole_coupling_size_MHz": 81.9, "highest_NQR_line_MHz": 24.4}, "Zn": {"Vzz_1e21_V_per_m2": -0.75, "asymmetry": 0.84, "isotope": "67Zn", "quadrupole_coupling_size_MHz": 2.21, "highest_NQR_line_MHz": 0.601}, "Sb": {"Vzz_1e21_V_per_m2": -3.28, "asymmetry": 0.02, "Vzz_axis": "along b", "isotope": "121Sb", "quadrupole_coupling_size_MHz": 43.1, "highest_NQR_line_MHz": 12.9}}}, "ground_state": {"method": "r²SCAN", "program": "our DFT code", "energy_above_hull_meV_per_atom": 18, "magnetic_order": "none"}, "notes_on_the_results": {"notes": ["By Löwdin's projections, Sb's p orbital along the axis of Vzz holds 1.12 electrons, and the two across it 1.09 each on average. These counts move charge from anions to cations, so they compare only between sites with like neighbours, and to about 0.03 electron. In our tests an imbalance of under 0.2 electron followed the gradient poorly.", "The gradient at Pd1, Pd2 and Pd3 is what is left of large parts that cancel. In our repeats of gradients over 0.3 × 10²¹ V/m² that passed our other checks, our DFT code's and VASP's sizes differed by over a quarter at 3 of 36 sites of Pd and 12 of 55 of Pt.", "At Pd1, Pd2, Pd3 and Zn, a coarser mesh of k-points may change the gradient by up to a quarter, or by 0.04 × 10²¹ V/m² where it is small.", "Where the asymmetry is near 1, Vzz's sign and axis say little."]}, "run_times": {"this_property": ["Our DFT code, r²SCAN single point with electric field gradients (11 atoms, 1,080 k-points): 19 s on 16 vCPUs (AMD EPYC).", "Our DFT code, r²SCAN single point with electric field gradients (11 atoms, 540 k-points): 39 s on 4 vCPUs (AMD EPYC).", "Our DFT code, r²SCAN single point (11 atoms, 540 k-points): 50 s on 4 vCPUs (AMD EPYC).", "Together these used 11 vCPU-minutes."]}}